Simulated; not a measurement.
{"formula": "Ba2Ti4O9F2", "space_group": "C2/m", "property": "point defect", "of": {"defect": "Cl on O's site", "site": ["O", "2a", 0, 0, 0]}, "method": {"name": "r²SCAN supercell at one k-point, searched from several starting structures in PBEsol, relaxed in VASP, given its energies by single points in our DFT code, corrected for its size, and set against HSE06's band edges", "program": "VASP 6.6.1 for the supercells' structures, with our DFT code for their energies, our DFT code for the band edges and the permittivity, and pydefect 0.10.1 for the correction", "known_error": "Twenty donors' levels were 0.15 eV from measured ones on average, but the seven deeper than 0.1 eV were 0.4 off and the worst 1.4; formation energies were 0.5 eV off for Schottky and Frenkel pairs, nearly all in halides, and a like calculation of neutral oxygen vacancies was 0.8 eV off. All those tests but the oxygen vacancies' had VASP's energies for the supercells, and not our DFT code's. The cells weren't relaxed again in our DFT code, which would usually change the energies only slightly. A capture's relaxation and emission peak are more sensitive to that."}, "notes": ["Only the nearest neighbours are listed, so longer bonds may be left out. In such a compound of Ti, HSE06's gap may be too wide as well as too narrow, and the levels' depths err with it. The edges' error also passes into the formation energies of charged states, and of those with a shallow or localised carrier.", "The remaining notes are on the crystal's structure and ground state.", "The gap in r²SCAN is typically 20 to 30% too narrow, by our tests."], "caution": "Some of these results are doubtful; see the notes after them.", "structure": {"cell": {"a": 14.779, "b": 3.906, "c": 10.372, "beta": 133.64}, "sites": [["Ba", "4i", 0.4267, 0, 0.1461], ["Ti", "4i", 0.1182, 0, 0.5467], ["Ti", "4i", 0.1665, 0, 0.2333], ["O", "2a", 0, 0, 0], ["O", "4i", 0.0618, 0, 0.6602], ["O", "4i", 0.1194, 0, 0.35], ["O", "4i", 0.3045, 0, 0.7565], ["O", "4i", 0.3536, 0, 0.4359], ["F", "4i", 0.2154, 0, 0.0759]], "relaxed_in": "r²SCAN", "starting_structure": "a guess, made by putting other elements into another crystal's structure, and relaxing or resizing it with learned potentials"}, "values": {"host_band_gap_eV": 4.11, "stable_charges": [1, 0], "further_charges_may_be_stable": true, "transition_levels": [{"charges": "+1/0", "above_valence_band_eV": 3.65, "below_conduction_band_eV": 0.46, "kind": "electron localised at the defect"}], "formation_energy_with_fermi_level_at_valence_band_top_eV": {"+1": -1.42, "0": 2.23}, "formation_energy_with_fermi_level_in_mid_gap_eV": 0.63, "growth_for_these_energies": {"favours_the_defect": "most", "chemical_potentials_from_elements_at_0_K_eV": {"Cl": -2.86, "O": -3.79}, "in_equilibrium_with": ["solid BaF₂ from the Materials Project", "solid Ba₂Ti₉O₂₀ from the Materials Project", "solid Ba₄Ti₁₃O₃₀ from the Materials Project", "solid BaClF from the Materials Project", "solid Ba₃Ti₂₀O₄₀ from the Materials Project"]}, "unpaired_electrons": {"+1": 0, "0": 1}, "capture_of_a_carrier": {"charge_before": 0, "captures": "hole", "zero_phonon_line_eV": 3.65, "relaxation_energy_eV": 0.83, "mean_phonon_energy_meV": 75, "huang_rhys_factor": 11.0, "classical_barrier_to_nonradiative_capture_eV": 2.39, "emission_peak_if_radiative_eV": 2.82, "emission_width_at_300_K_eV": 0.62}}, "ground_state": {"method": "r²SCAN", "program": "our DFT code", "energy_above_hull_meV_per_atom": 2, "magnetic_order": "none"}, "notes_on_the_results": {"notes": ["Charges from +1 to −1 were calculated, in a supercell of 85 atoms whose images lie 10.4 Å apart. There, at one mean-value k-point, away from Γ, VASP relaxed nine defect structures with PBEsol, and then, with r²SCAN, the best at each charge that the defect held. A relaxation stops, often at its first step in the second functional, once it is predicted to gain under 4 meV more in the first or 8 meV in the second, and that gain is counted. One that runs out of steps may have up to 50 meV left. The size correction (after Kumagai and Oba) uses a static permittivity of 23 to 61 by axis. Of three sites it is on the one that is lowest at a charge of +1, by 0.07 and 0.49 eV in PBEsol. Its other charges were started only there, and on another site its levels may differ. Of the five sites that O has, only three were calculated.", "Aligned by the mean electrostatic potential, HSE06's valence-band top lies 0.70 eV below r²SCAN's, and its conduction-band bottom 0.52 eV above r²SCAN's, whose gap is 2.90 eV with the supercell's settings. Unless it is said below, a deep level stays put while those edges move, so its depth changes by that edge's shift.", "The formation energies and levels are from single points in our DFT code with r²SCAN, at the same k-point, on the structures that VASP relaxed: the perfect cell's and the defect's at a charge of +1, and also as the trapped electron distorts it. The elements' energies are our DFT code's too, as the chemical potentials are. The structures, the spins, the orbitals that decide which states count and the relaxation that follows a capture are VASP's. So are r²SCAN's own gap and band edges above, and the energy by which the perfect crystal traps a carrier, which therefore compares only roughly with the energies here. Any other structure's energy is VASP's, plus the two codes' difference at the nearest of those charges.", "At the level (+1/0) the electron is localised on a single Ti (one with 1 Cl, 1 F and 4 O neighbours). Its energy is taken from the orbital that it fills, in the distorted cell with that orbital empty, since r²SCAN would spread it out, and moves with the conduction-band bottom from r²SCAN to HSE06. It isn't known whether the defect can turn negative, since no starting structure put a second electron into the first one's distortion.", "At a charge of +1, it has 2 Ti at 2.36 Å, 2 F at 2.74 Å, 2 O at 2.86 Å and 4 Ba at 3.12 Å, where O had 2 Ti at 1.92 Å, 2 F at 2.70 Å, 2 O at 2.73 Å and 4 Ba at 3.09 Å. At a charge of 0 the defect has the localised electron. 46% of its orbital is on one Ti, with 28% in all on two more Ti nearby. The first Ti's 4 bonds to O, of 1.78 to 1.97 Å, lengthen by between 0.01 and 0.09 Å, its bond to F, of 2.20 Å, shortens by 0.01 Å, and its bond to Cl, of 2.36 Å, shortens by 0.01 Å.", "These energies put the crystal 2 meV per atom above its competing phases of other formulas, which is within the functional's error, so it is taken as level with them, which narrows the chemical potentials' range or fixes them.", "At a charge of 0 the defect can capture a hole from the valence-band top, which frees 3.65 eV. The atoms then move, by 1.6 amu^½ Å in mass-weighted distance, and give 0.83 eV to phonons, so the emission peaks at 2.82 eV. Of that relaxation, 0.32 eV is the correction for the cell's size, mostly for the ions' polarisation beyond it. The motion and its forces are only those within the cell. By the forces that set off that motion, the phonons' mean energy is 75 meV, and so the Huang–Rhys factor is 11. That makes the band 0.59 eV wide at half its height in the cold, and 0.62 eV at 300 K. The two states' parabolas cross 2.4 eV up, which is the classical barrier to capture without light. Any error in HSE06's gap passes into these energies. Stiff modes rule the phonons' mean energy, so the Huang–Rhys factor is a lower bound. The hole is taken from its band's edge, though by this method it first traps itself in this crystal, by 0.68 eV, which would lower the zero-phonon line by as much. In our tests in GaN, this method's emission peaks were 0.15 to 0.9 eV too low.", "At a charge of −1 the extra electrons spread widely from each of the search's usual starting structures that settled in PBEsol, whose conduction band lies too low. A DX centre isn't ruled out.", "By this method an electron also traps itself in the perfect crystal, by 0.30 eV, so no more than the rest of its depth binds it to the defect.", "Cl₂, F₂ and O₂ are taken as no richer than at 1000 K and 1 bar, and all else is at 0 K. With the Fermi level less than 1.42 eV above the valence-band top its energy is below zero, so it would form until it had pushed the Fermi level back. The supercell's shape and volume were held, and the strain around this Cl reaches its images, so the formation energies may be too high or too low."]}, "run_times": {"this_property": ["Our DFT code, r²SCAN single point (17 atoms, 48 k-points): 12 s on 4 vCPUs (Intel Xeon).", "Our DFT code, HSE06 single point with band energies (17 atoms, 60 k-points, bands at 6 k-points): 3.1 min on 16 vCPUs (Intel Xeon).", "Our DFT code, r²SCAN single point with band energies (17 atoms, 81 k-points, bands at 4 k-points): 19 s on 4 vCPUs (AMD EPYC).", "Our DFT code, r²SCAN DFPT Γ-point phonons, permittivity and Born charges with their ground state (17 atoms, 48 k-points, further k-points of its own for the field's response): 38 s on 16 vCPUs (Intel Xeon).", "pydefect, finite-size charge corrections, 13 runs: 2 to 5 s each on 4 vCPUs, summing to 40 s.", "Our DFT code, r²SCAN single point, 3 runs (85 atoms, 1 k-point): from 29 s to 55 s (charged cell) on 4 vCPUs (Intel Xeon), summing to 2.2 min.", "Our DFT code, r²SCAN single point with band energies (17 atoms, 81 k-points, bands at 15 k-points): 22 s on 4 vCPUs (Intel Xeon).", "Its runs, timed or not, include those on the perfect crystal, and any on an element, but not those behind its hull of competing phases."]}}